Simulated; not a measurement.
{"series": "Exchange of hydroxide, oxide or water for NO₃⁻, and a proton, to give Ti(IV) with 1 × nitrate, at a net charge of q", "what_changes": "the net charge q, by protons", "about": "These values are gathered from the members' own records, and the series may have further members that aren't given here. A pair of members is compared in the methods that have both. The methods disagree on it if two put it in opposite orders, each by more than any stated margin, and it's otherwise too close to tell if one is within that margin. Signs are counted likewise. A percentage is null where the mean size is within the margin. Agreement between methods doesn't show that they're right.", "quantities": [{"quantity": "log₁₀ K of exchange, with 12 outer waters", "methods_and_checks": ["Single points in def2-TZVPD and SMD water, with any CCSD(T) in a local approximation (DLPNO) and near its basis limit, on B3LYP-D4's structures and vibrations of the lowest forms that a learned potential proposed, at 25 °C. Any CCSD(T) has ωB97M-V's outer waters. All methods share their arrangements, which scatter by about 6 kJ/mol a solute, so small differences between members may be chance. We found too few measured constants of this sort to check it. As a rough guide, this is the check of our binding constants. Against 553 binding constants that were measured, or follow from measured constants, ωB97M-V's values with 12 outer waters were 2.5 powers of ten off on average (50% of their mean size), with a mean error of +1.8.", "The local approximation can err more for a metal's oxo ions than for other species. On seven such reactions it was within 0.04 eV of canonical CCSD(T) for four, and off by 1.0, 2.2 and 2.3 powers of ten for the rest, the last being for HMnO₄'s pKa with no outer waters, which it puts at −2.0 against the canonical −4.3 (about 50% off)."], "members": [{"member": "q = +2", "note": "[TiO(H₂O)₅]²⁺ + NO₃⁻ + H⁺ ⇌ [Ti(NO₃)(OH)(H₂O)₄]²⁺ + H₂O.", "ωB97M-V": -5.8, "PBE0-D3(BJ)": -6.3, "r²SCAN-D4": -3.2}, {"member": "q = 0", "note": "[Ti(OH)₄(H₂O)₂] + NO₃⁻ + H⁺ ⇌ [TiO(NO₃)(OH)(H₂O)₃] + H₂O.", "ωB97M-V": 4.3, "PBE0-D3(BJ)": 4.0, "r²SCAN-D4": 2.2}]}, {"quantity": "log₁₀ K of exchange, with no outer waters", "methods_and_checks": ["Single points in def2-TZVPD and SMD water, with any CCSD(T) in a local approximation (DLPNO) and near its basis limit, on B3LYP-D4's structures and vibrations of the lowest forms that a learned potential proposed, at 25 °C. Each species' form was chosen by ωB97M-V, allowing for outer waters, and so needn't be its lowest without them, or in another method. We found too few measured constants of this sort to check it. As a rough guide, this is the check of our binding constants. Against 553 binding constants that were measured, or follow from measured constants, ωB97M-V's values with no outer waters were 9.3 powers of ten off on average (185% of their mean size), with a mean error of +9.3.", "The local approximation can err more for a metal's oxo ions than for other species. On seven such reactions it was within 0.04 eV of canonical CCSD(T) for four, and off by 1.0, 2.2 and 2.3 powers of ten for the rest, the last being for HMnO₄'s pKa with no outer waters, which it puts at −2.0 against the canonical −4.3 (about 50% off)."], "members": [{"member": "q = +2", "note": "[TiO(H₂O)₅]²⁺ + NO₃⁻ + H⁺ ⇌ [Ti(NO₃)(OH)(H₂O)₄]²⁺ + H₂O.", "ωB97M-V": -8.9, "PBE0-D3(BJ)": -6.0, "r²SCAN-D4": -3.4, "LC-ωPBE-D3(BJ)": -8.0}, {"member": "q = 0", "note": "[Ti(OH)₄(H₂O)₂] + NO₃⁻ + H⁺ ⇌ [TiO(NO₃)(OH)(H₂O)₃] + H₂O.", "ωB97M-V": 1.9, "PBE0-D3(BJ)": 3.9, "r²SCAN-D4": 2.5, "LC-ωPBE-D3(BJ)": 5.2}]}, {"quantity": "the product's shortest bond from the centre to that ligand, in Å", "methods_and_checks": ["B3LYP-D4 in C-PCM water, with no outer waters. Each species' form was chosen by ωB97M-V, allowing for outer waters, and so needn't be its lowest without them, or in another method."], "members": [{"member": "q = +2", "note": "In [Ti(NO₃)(OH)(H₂O)₄]²⁺.", "B3LYP-D4": 2.128}, {"member": "q = 0", "note": "In [TiO(NO₃)(OH)(H₂O)₃].", "B3LYP-D4": 2.244}]}]}